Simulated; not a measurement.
{"formula": "NaLi2TlI4", "space_group": "I-42m", "property": "effective masses", "method": {"name": "r²SCAN+rVV10 without spin–orbit coupling or phonons, as the bare bands' conductivity masses, averaged over each edge's carriers at 300 K", "program": "The DFT code and BoltzTraP2 26.3.1", "known_error": "Without spin–orbit coupling, masses in compounds of Tl, Pb, Bi, Po or At can be far off, and in our tests on two lead chalcogenides were about four times the measured ones or more."}, "notes": ["A carrier's mass is the harmonic mean over directions.", "The distance to the next band is the least at one k-point, among the states within 0.1 eV of the edge.", "Spin–orbit coupling on its heavy atoms can change the masses markedly.", "Coordinates of k are in the reciprocal axes of the conventional cell.", "The remaining notes are on the crystal's structure and ground state.", "Without spin–orbit coupling, the gap in r²SCAN+rVV10 of a halide of Tl or Pb is typically about 10% too narrow.", "With spin–orbit coupling a gap in r²SCAN+rVV10 is usually too narrow, so it needn't be nearer the real one than the gap without."], "values": {"electron_mass_mₑ": 0.9, "electron_masses_by_direction_mₑ": {"in the ab plane": 1.2, "along c": 0.63}, "electron_density_of_states_mass_mₑ": 1.5, "effective_density_of_conduction_states_at_300_K_per_cm3": 4.5e+19, "conduction_bottom_at": "zone-boundary point k = (0, 0, 1)", "distance_to_the_next_conduction_band_eV": 0.0, "hole_mass_mₑ": 1.9, "hole_masses_by_direction_mₑ": {"in the ab plane": 1.5, "along c": 5.3}, "hole_density_of_states_mass_mₑ": 5.5, "effective_density_of_valence_states_at_300_K_per_cm3": 3.2e+20, "valence_top_at": "near k = (0.4, 0, 0)", "distance_to_the_next_valence_band_eV": 0.81}, "structure": {"cell": {"a": 6.731, "c": 14.261}, "sites": [["Na", "2a", 0, 0, 0], ["Li", "4d", 0, 0.5, 0.25], ["Tl", "2b", 0, 0, 0.5], ["I", "8i", 0.2287, 0.2287, 0.1489]], "relaxed_in": "r²SCAN+rVV10", "starting_structure": "a calculated one from the Alexandria database"}, "ground_state": {"method": "r²SCAN+rVV10", "program": "dft", "energy_above_hull_meV_per_atom": 104, "magnetic_order": "none"}, "notes_on_the_results": {"notes": ["Two bands meet at the conduction bottom, to within 5 meV."]}, "run_times": {"this_property": ["r²SCAN+rVV10 single point with band energies, 2 runs (8 atoms, 32 k-points): 11 s (bands at 1 k-point) and 21 s (bands at 22 k-points) on 4 vCPUs (Intel Xeon).", "r²SCAN+rVV10 single point with band energies, 4 runs (8 atoms, 32 k-points): from 15 s (bands at 128 k-points) to 21 s (bands at 320 k-points) on 16 vCPUs (Intel Xeon), summing to 72 s.", "BoltzTraP2, band interpolation and Boltzmann transport (8 atoms, 4 bands, 365 irreducible k-points): 4 s on 4 vCPUs (Intel Xeon).", "Together these used 22 vCPU-minutes."]}}